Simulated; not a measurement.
{"material": "amorphous Dy₀.₇Ga₀.₃O₀.₉₁N₀.₃₉ on GaN", "family": "amorphous insulators on GaN and silicon carbide", "design": {"channel": "GaN", "host": "Dy", "guest": "Ga", "share": 0.3, "nitrogen": 0.3}, "what": "band alignment of amorphous Dy₀.₇Ga₀.₃O₀.₉₁N₀.₃₉ on GaN(0001)", "method": "The line-up is the mean of 10 stacks in r²SCAN, and the insulator's edges are the median of 6 vibrating cells in dielectric-dependent PBE0. All were quenched with the learned potential PET-MAD. The channel's edges are HSE06's, with spin–orbit coupling. The code is our DFT code, but for the channel's lattice and spin–orbit shift and the permittivity, which are VASP's. The interfaces are abrupt, with no interlayer. A stack has a gap if r²SCAN gives it over 0.3 eV at its one k-point. The others are averaged in, and the barriers are unsound if they are the majority. The optical permittivity is from r²SCAN in VASP.", "check_against_measurements": {"summary": "Barriers for holes were compared with 18 photoemission values from three groups, mostly of simple oxides on GaN. A change of insulator within one group's values was 0.63 eV off, against 1.03 eV for predicting no change, but among the metal oxides alone it was hardly better than predicting no change. Barriers for electrons failed the same check (1.6 eV off, no better than no change), and oxynitrides, the interface's own dipole and the other properties are unchecked.", "properties": {"barrier for holes": {"bar": "missed, with an error in a change of 0.63 eV, where 0.5 was allowed and predicting no change gives 1.03", "least_change_taken_as_resolved": "0.65 eV"}}, "failed": {"barrier for electrons": "an error in a change of 1.63 eV, against a bar of 0.50 and 1.60 for predicting no change"}}, "known_limit": "Against 12 measured cases on GaN and SiC, ten of this method's conduction edges were within about 0.8 eV, as often high as low. MgO's was about 3 eV too low, and that of an oxide of Al and Ti 1.5 eV too high. So a change in the barrier for electrons between insulators was no better than predicting none. Where our DFT code holds a lanthanide's 4f shell in the core, it uses pslibrary's PAW files with an added f projector. That projector was set by agreement with VASP, so a repeat in VASP isn't wholly independent.", "caveats": ["The learned potential treated Dy as Y. DFT has Dy with its 4f shell in the core, so the edges leave out any 4f levels.", "By our own rule, a cell is partly crystallised if its cations' strongest Bragg peak is over half a perfect crystal's. Glassy ones have 0.15 to 0.4 of it, and some lie between.", "The hybrid's gaps of these glasses can miss those of real films by about 2 eV either way. Silica's is 9.9 eV against a measured 8.9 (Afanas'ev and Stesmans, 2000), and MgO's barriers on GaN are 2.3 eV for holes and 0.1 for electrons, against a measured 1.2 and 2.8 (Supardan and colleagues, 2019)."], "percent_of_stacks_with_a_gap": 90.0, "channel_gap_ev": 3.154, "values": {"electron_barrier_ev": 1.016, "hole_barrier_ev": -0.306, "insulator_gap_ev": 3.864, "density_g_cm3": 7.595, "optical_permittivity": 4.425}, "standard_errors_of_sampling": {"electron_barrier_ev": 0.145, "hole_barrier_ev": 0.137, "insulator_gap_ev": 0.036, "density_g_cm3": 0.039, "optical_permittivity": 0.028}, "partly_crystallised_but_counted_with_the_rest": {"stacks": "0 of 10", "cells_of_the_glass": "0 of 6"}, "definitions": "The barrier for holes is the channel's valence edge less the insulator's, and that for electrons is the insulator's conduction edge less the channel's. By our own rule, the glass's valence edge passes over one filled level for every 20 anions, which in oxides usually puts it 0.2 to 0.7 eV under the highest, and with nitrogen can put it further. Its conduction edge passes over up to as many empty levels that are spread over fewer than ten atoms.", "run_times": ["r²SCAN and HSE06 on the channel's crystal in our DFT code (4 atoms): 11 s on 16 vCPUs (Intel Xeon).", "melt, quench and vibrations of the glass with PET-MAD, 6 runs (106 atoms): 939 to 1,050 s each on 4 vCPUs (Intel Xeon).", "r²SCAN relaxation of the glass in our DFT code, 6 runs (106 atoms): 121 to 593 s each on 16 vCPUs (AMD EPYC, Intel Xeon).", "levels of the glass in our DFT code, once with HSE06 and twice with dielectric-dependent PBE0, 6 runs (106 atoms): 275 to 539 s each on 16 vCPUs (AMD EPYC).", "melt and quench of the insulator on the channel with PET-MAD, 10 runs (291 atoms): 633 to 2,112 s each on 16 vCPUs (AMD EPYC, Intel Xeon).", "r²SCAN relaxation of the stack in our DFT code, 10 runs (381 atoms): 438 to 1,362 s each on 16 vCPUs (AMD EPYC, Intel Xeon)."]}